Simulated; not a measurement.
{"formula": "W4Mo5", "space_group": "I4/mmm", "property": "surface energy and work function", "of": {"face": "(1 0 0)", "termination": "half a plane of Mo, with W2Mo at 1.58 Å beneath it as cut"}, "method": {"name": "r²SCAN on a slab", "program": "dft", "known_error": "In our r²SCAN tests, work functions were 0.2 eV too low on average and up to 0.7 (37 faces of 16 crystals), and five elements' mean surface energies within 21% of measurement; compounds' are untested."}, "notes": ["The surface stress is rough: in our test on one face of a metal, it went from 0.8 to 1.9 N/m with the mesh and the thickness.", "The cut leaves half of one plane on each side, and a face that ends in a whole plane can have very different values.", "The cut breaks 40.1 Mo–Mo (2.73 to 3.16 Å), 33.4 W–Mo (2.73 to 3.16 Å) and 6.7 W–W (3.16 Å) bonds per nm², for the two new faces together.", "The slab is bare and stoichiometric. A learned potential (PET-OMat) chose its cut and starting positions, from which r²SCAN relaxed it. A reconstruction may have been missed, and no other thickness was tried.", "The values leave out spin–orbit coupling."], "values": {"surface_energy_J_per_m2": 3.55, "work_function_eV": 2.96, "tensile_surface_stress_averaged_over_directions_N_per_m": 5.2, "outer_atoms_move_out_from_slab_middle_A": {"Mo": -0.25}}, "structure": {"cell": {"a": 9.476, "c": 3.157}, "sites": [["W", "8h", 0.3333, 0.3333, 0], ["Mo", "2a", 0, 0, 0], ["Mo", "8i", 0.3333, 0, 0]], "relaxed_in": "r²SCAN", "starting_structure": "a calculated one from the Alexandria database", "slab": {"atoms": 54, "thickness_A": 14.2, "surface_cell": {"a": 6.31, "b": 9.99, "gamma": 71.6}}}, "ground_state": {"method": "r²SCAN", "program": "dft", "energy_above_hull_meV_per_atom": 10, "magnetic_order": "none"}, "notes_on_the_results": {"notes": ["Another cut of this face gives 3.81 J/m², as the mean of its two sides."]}, "run_times": {"this_property": ["The learned potential PET-OMat, first guess at the structure, which DFT may not use (9 atoms): 7 s on 4 vCPUs (AMD EPYC).", "The learned potential PET-OMat, screening and relaxations of candidate slabs, 3 runs (at most 112 atoms): from 69 s (1 face) to 2.9 min (11 faces) on 16 vCPUs (AMD EPYC), summing to 5.2 min.", "r²SCAN relaxation in a fixed cell (18 atoms, 72 k-points, cell with vacuum, 6 steps): 2.3 min on 4 vCPUs (Intel Xeon Platinum 8259CL).", "r²SCAN single point, 3 runs: from 66 s (9 atoms, 1,440 k-points) to 91 s (18 atoms, 144 k-points, cell with vacuum) on 4 vCPUs (Intel Xeon 6975P-C), summing to 4.0 min.", "r²SCAN relaxation in a fixed cell, 3 runs (cell with vacuum): from 77 s (27 atoms, 48 k-points, 7 steps) to 2.2 min (54 atoms, 24 k-points, 6 steps) on 16 vCPUs (Intel Xeon), summing to 5.5 min.", "r²SCAN single point, 4 runs: from 45 s (27 atoms, 108 k-points, cell with vacuum) to 2.8 min (36 atoms, 72 k-points, cell with vacuum) on 16 vCPUs, summing to 6.9 min.", "r²SCAN single point (9 atoms, 1,512 k-points): 71 s on 4 vCPUs (AMD EPYC).", "Together these used 5.2 vCPU-hours.", "These runs were for 4 cuts of its faces together."]}}